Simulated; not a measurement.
{"formula": "Ca3SnO", "space_group": "Pm-3m", "property": "point defect", "of": {"defect": "Li on Ca's site"}, "method": {"name": "DD-RSH-CAM supercell at one k-point, with the atoms held where r²SCAN left them after a search in PBEsol, and corrected for its size", "program": "VASP 6.6.1, with our DFT code for the band gap and the permittivities, and pydefect 0.10.1 for the correction", "known_error": "Four deep acceptors' levels were 0.4 to 1.2 eV deeper than measured."}, "notes": ["Charges from +1 to −1 were calculated, in a supercell of 50 atoms whose images lie 10.8 Å apart. There, at one mean-value k-point, away from Γ, VASP relaxed eight defect structures with PBEsol, and then, with r²SCAN, the best at each charge that the defect held. A relaxation stops, often at its first step in the second functional, once it is predicted to gain under 4 meV more in the first or 8 meV in the second, and that gain is counted. One that runs out of steps may have up to 50 meV left. The size correction (after Kumagai and Oba) uses a static permittivity of 26, from our DFT code's perturbation theory with r²SCAN. That functional gives this crystal a direct gap of only 0.14 eV, so the permittivity is a rough one, from a coarse k-mesh that avoids the points of high symmetry.", "Only the nearest neighbours are listed, so longer bonds may be left out.", "The values leave out spin–orbit coupling.", "The remaining notes are on the crystal's structure and ground state.", "With spin–orbit coupling a gap in r²SCAN is usually too narrow, so it needn't be nearer the real one than the gap without."], "caution": "Some of these results are doubtful; see the notes after them.", "values": {"host_band_gap_eV": 0.19, "stable_charges": [0, -1], "transition_levels": [{"charges": "0/-1", "above_valence_band_eV": 0.0, "below_conduction_band_eV": 0.19, "kind": "shallow acceptor"}]}, "structure": {"cell": {"a": 4.817}, "sites": [["Ca", "3c", 0, 0.5, 0.5], ["Sn", "1a", 0, 0, 0], ["O", "1b", 0.5, 0.5, 0.5]], "relaxed_in": "r²SCAN", "starting_structure": "a measured one from the Crystallography Open Database"}, "ground_state": {"method": "r²SCAN", "program": "our DFT code", "energy_above_hull_meV_per_atom": 0, "magnetic_order": "none"}, "notes_on_the_results": {"notes": ["VASP then ran DD-RSH-CAM on two of the defect's structures and on the perfect cell, with the atoms held. Those are the states that were stable in r²SCAN or might become so, and the hybrid hasn't tested any other charge. The valence-band top is the perfect cell's highest level, moved by r²SCAN's step from its k-point to the true top, and the gap of 0.2 eV is DD-RSH-CAM's by our DFT code. DD-RSH-CAM's share of exact exchange falls from 100% at short range to 5% at long range, which is the inverse of the crystal's electronic permittivity, and is half way between at 0.4 Å.", "As the Fermi level rises through the gap, the defect's charge goes from 0 to −1. (0/−1) is shallow: no deeper state of its hole was found, and a hydrogen-like model with a calculated band mass of 0.19 free-electron masses binds it by under 0.01 eV. No positive state was found to be stable in the gap.", "Counting from the valence-band top, the study from r²SCAN's energies, in HSE06's gap of 0.4 eV, has (0/−1) shallow, under 0.01 eV from the valence-band top by a hydrogen-like model.", "At a charge of −1, it has 2 O at 2.41 to 2.49 Å and 4 Sn at 3.43 Å, where Ca had 2 O at 2.41 Å and 4 Sn at 3.41 Å.", "In DD-RSH-CAM some of the charge is in a band at a charge of 0, so that state is left out.", "These further numbers aren't settled. A state at a charge of 0 isn't counted, since some of the charge is in a band. If it is counted, then by DD-RSH-CAM's own states, at 0 and −1, (0/−1) lies 0.43 eV inside the valence band. The energy of so spread a hole depends on the cell. At its one k-point, the perfect crystal's highest filled level lies 0.65 eV below the valence-band top, and the hole gains up to 0.10 eV by exchange with itself.", "A shallow level's depth isn't the hybrid's own, since the model takes its mass and permittivity from the study in r²SCAN. In our tests on nine oxides of Zn, Cd or main-group metals, DD-RSH-CAM's gap was always wider than the measured one, by 0.7 eV on average. So this gap may be too wide, and levels may lie nearer one edge or both than is given.", "The remaining notes are on the crystal's structure and ground state.", "In r²SCAN, a gap as narrow as this crystal's is often half the real one, or less."]}, "run_times": {"this_property": ["Our DFT code, r²SCAN DFPT permittivity and Born charges with their ground state, 2 runs (5 atoms): 31 s (5×5×5 k-mesh) and 4.3 min (500 k-points, 1,960-point non-uniform k-mesh for the field's response in a reduced basis) on 4 vCPUs (AMD EPYC).", "Our DFT code, RPA@r²SCAN dielectric matrix at one q-point with its ground state (5 atoms, 4 k-points, 1,003 empty bands, 150 eV screening cutoff): 6 s on 16 vCPUs (AMD EPYC).", "Our DFT code, DD-RSH-CAM single point (5 atoms, 128 k-points): 13 s on 16 vCPUs (AMD EPYC).", "Our DFT code, DD-RSH-CAM's screened stand-in single point with band energies, 4 runs (5 atoms, 128 k-points, bands at 2 k-points): 20 to 22 s each on 16 vCPUs (AMD EPYC), summing to 86 s.", "Our DFT code, HSE06 single point (5 atoms, 128 k-points): 9 s on 16 vCPUs (AMD EPYC).", "Our DFT code, HSE06 single point with band energies, 4 runs (5 atoms, 128 k-points, bands at 2 k-points): 16 to 19 s each on 16 vCPUs (AMD EPYC), summing to 69 s.", "Our DFT code, r²SCAN single point with band energies (5 atoms, 256 k-points, bands at 4 k-points): 5 s on 4 vCPUs (AMD EPYC).", "Our DFT code, r²SCAN DFPT Γ-point phonons with their ground state (5 atoms, 5×5×5 k-mesh): 1.7 min on 4 vCPUs (AMD EPYC).", "pydefect, finite-size charge corrections, 8 runs: 1 to 3 s each on 4 vCPUs, summing to 16 s.", "Its runs, timed or not, include those on the perfect crystal, and the semilocal search for the defect's structures."]}}